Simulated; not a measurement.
{"formula": "Fe4Rh3", "space_group": "I4/mmm", "property": "electric field gradients and quadrupole couplings", "method": {"name": "r²SCAN", "program": "dft", "known_error": "In our tests on 74 crystals, none a known magnet or with a U, 83 quadrupole couplings lay typically 10% from the measured ones, but small ones can be far off, and in four salts with nearly degenerate d orbitals Fe's Mössbauer splittings were mostly 1.6 to 3 times too large."}, "notes": ["The gradients are for atoms at rest. Vzz is the tensor's principal value of largest size. A site's number counts its element's sites in the structure's order.", "The gradients are those of the magnetic state, whose order, uneven filling of the orbitals or slight distortion can give a site a gradient or an asymmetry that the structure's symmetry forbids. Where it makes a site's atoms differ, the largest is given.", "The remaining notes are on the crystal's structure and ground state.", "r²SCAN puts the magnetic metals Cr, Fe and Co too low in energy beside many of their compounds, so one that has been made can seem unstable, most of all where that element is among its competing phases.", "r²SCAN can give a metal moments that are too large, or that the real one lacks, and can choose the wrong order."], "caution": "Some of these results are doubtful; see the notes after them.", "structure": {"cell": {"a": 2.913, "c": 21.582}, "sites": [["Fe", "4e", 0, 0, 0.1391], ["Fe", "4e", 0, 0, 0.4286], ["Rh", "2a", 0, 0, 0], ["Rh", "4e", 0, 0, 0.2928]], "relaxed_in": "r²SCAN", "starting_structure": "a calculated one from the Alexandria database"}, "values": {"sites": {"Fe1": {"Vzz_1e21_V_per_m2": 0.22, "asymmetry": 0.0, "Vzz_axis": "along c"}, "Fe2": {"Vzz_1e21_V_per_m2": -0.06, "asymmetry": 0.0, "Vzz_axis": "along c"}, "Rh1": {"Vzz_1e21_V_per_m2": 1.94, "asymmetry": 0.0}, "Rh2": {"Vzz_1e21_V_per_m2": 2.99, "asymmetry": 0.0}}}, "ground_state": {"method": "r²SCAN", "program": "dft", "energy_above_hull_meV_per_atom": 82, "magnetic_order": "ferromagnetic"}, "notes_on_the_results": {"notes": ["At Fe2, a coarser mesh of k-points changes the gradient by 21%.", "By Löwdin's projections, Fe1's d orbitals hold 6.60 electrons, and dxy + dx²−y² − (dxz + dyz)/2 − dz² is −0.02, with z along the axis of Vzz; Fe2's d orbitals hold 6.58 electrons, and dxy + dx²−y² − (dxz + dyz)/2 − dz² is 0.00, with z along the axis of Vzz. These counts move charge from anions to cations, so they compare only between sites with like neighbours, and to about 0.03 electron. A positive imbalance makes Vzz more positive, but uneven p orbitals, which aren't counted, often outweigh it.", "At Rh1 and Rh2, a coarser mesh of k-points may change the gradient by up to a quarter, or by 0.04 × 10²¹ V/m² where it is small.", "The remaining notes are on the crystal's structure and ground state.", "The ground state leaves out spin–orbit coupling, which is strong on Rh, and can change or remove the moments, and with them the order and any gap."]}, "run_times": {"this_property": ["r²SCAN single point with electric field gradients, 2 runs (7 atoms, spin-polarised): 42 s (2,048 k-points) and 55 s (4,608 k-points) on 16 vCPUs (AMD EPYC).", "r²SCAN single point (7 atoms, 1,152 k-points, spin-polarised): 74 s on 4 vCPUs (AMD EPYC).", "Together these used 31 vCPU-minutes."]}}